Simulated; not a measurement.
{"formula": "RaBi2O6", "space_group": "P-31m", "property": "band gap under pressure", "method": {"name": "r²SCAN, from cells of slightly less and more volume with the shape and atoms relaxed, at 0 K", "program": "dft", "known_error": "In our tests of r²SCAN on nine mostly stiff crystals without moments, the gap's dE/d ln V was on average 1.0 eV from the measured one and its dE/dP 7 meV per GPa, though a soft crystal's error per GPa can be many times that."}, "notes": ["The slopes leave out spin–orbit coupling, which can change them.", "The remaining notes are on the crystal's structure and ground state.", "Nearly all the compounds of Ra from which the hull is built are copies of like elements' compounds, so a missing competing phase is likelier than usual.", "The gap in r²SCAN is typically 20 to 30% too narrow, by our tests."], "structure": {"cell": {"a": 5.624, "c": 5.964}, "sites": [["Ra", "1a", 0, 0, 0], ["Bi", "2d", "1/3", "2/3", 0.5], ["O", "6k", 0.3851, 0, 0.2999]], "relaxed_in": "r²SCAN", "starting_structure": "a guess, made by putting other elements into another crystal's structure, with its cell estimated from like compounds, by learned potentials and a fit to DFT's volumes"}, "values": {"gap_slope_with_pressure_meV_per_GPa": 29.8, "gap_slope_with_log_volume_eV": -2.05, "least_direct_gap_slope_with_log_volume_eV": -1.71, "hydrostatic_bulk_modulus_GPa": 68.7}, "ground_state": {"method": "r²SCAN", "program": "dft", "energy_above_hull_meV_per_atom": 0, "band_gap_eV": 1.78, "band_gap_with_spin_orbit_eV": 1.78, "magnetic_order": "none"}, "notes_on_the_results": {"notes": ["With 2% less and more volume (steps of 0.02 in ln V), and the shape and atoms relaxed, the pressure changes by +1.43 and −1.32 GPa, which is a bulk modulus of 68.7 GPa. Each 1% of volume changes a by 0.17% and c by 0.65%.", "The r²SCAN gap changes by +40 meV when squeezed and by −42 meV when stretched, so dE/d ln V is −2.05 eV and dE/dP is 29.8 meV per GPa.", "The least direct gap changes by +33 meV when squeezed and by −36 meV when stretched, so its dE/d ln V is −1.71 eV and its dE/dP is 24.8 meV per GPa.", "The remaining notes are on the crystal's structure and ground state.", "An estimate puts this formula's other structure higher. It rests on a stored DFT result in the DFT code's r²SCAN+rVV10, shifted by a fit to the scale of the DFT code's r²SCAN. Only the shift depends on a structure that a learned potential relaxed."]}, "run_times": {"this_property": ["r²SCAN relaxation in a fixed cell, 5 runs (9 atoms, 7×7×7 k-mesh): from 8 s to 39 s (both of those: 3 steps) on 16 vCPUs, summing to 82 s.", "r²SCAN single point with band energies, 3 runs (9 atoms, 4×4×4 k-mesh, bands at 38 k-points): 5 s each on 4 vCPUs (AMD EPYC), summing to 15 s.", "Together these used 23 vCPU-minutes."]}}